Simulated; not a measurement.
{"step": "Mo(N(CH3)2)2* → Mo(CH3NCH2)(N(CH3)2)* + H*", "face": "hexagonal MoSi₂(10-11)", "about": "Part of a network of reactions for the thermal atomic layer deposition of MoSi2 on itself. The slab was cut from the crystal at rev-vdW-DF2's lattice (a = 4.612, c = 6.600 Å), and is 6.8 Å thick, with its lowest 45% of atoms held and Si outermost. In rev-vdW-DF2 it had the lowest surface energy, by only 0.7%, of 24 endings of 6 low-index faces that aren't polar, each in its smallest cell, at chemical potentials midway between those of the film's equilibria with its two neighbouring solids. In rev-vdW-DF2's tests of this slab with Cl, CO and an adatom, a finer k-mesh than the energies' moved an energy of adsorption by up to 0.02 eV (1.5%), a wider cell (where the site was the same) by 0.02 eV (1.3%), and more held layers by 0.03 eV (2.0%), where the percentages are of those energies' mean size. The solid MoSi2 of a cycle's reactions is the usual form, against which this one's static energy is +0.028 eV an atom in rev-vdW-DF2. The film is taken to be this form of the crystal, though it may grow in another, or be amorphous.", "method": "Plane-wave PAW DFT in our DFT code. rev-vdW-DF2 made the structures and vibrations, from starts that learned potentials proposed, and r²SCAN+rVV10, optB88-vdW and RPBE are single points on those structures. optB88-vdW is close kin to rev-vdW-DF2, so their agreement shows little, and RPBE has no dispersion, so it binds large fragments too weakly. A star marks what is adsorbed. Each fragment is alone in its cell on a clean face, where a film that grows is crowded and rough. Energies are electronic, with no zero-point energy unless they say so. The slab is Mo18Si42, with its lowest 27 atoms held, in a cell of 1.07 nm² by 25 Å, with a dipole correction. Its k-mesh is 2×2 shifted for structures and 3×3 for energies, which are extrapolated from a Gaussian smearing of 0.2 eV. Each energy had a search for lower electronic states. rev-vdW-DF2's also tested for a magnet, and the other methods have spin only where it found one. Wavenumbers are with the slab held still, so by the reduced mass the stretch of a bond to one of its atoms is too low, by up to about half where that atom is much the lighter. Reactants and products are each at their lowest found, and apart, from runs that aren't among those timed here. Atoms count as bonded within 1.22 times the sum of their covalent radii plus 0.1 Å, and hollows of different stacking aren't told apart.", "search": "The learned potential PET-MAD began 18 scans and 40 guesses with the bonds half made, and refined the lowest, which it also tried at 24 other places. Another learned potential climbed from 32 copies of the lowest tops. DFT tried 4 of the lowest paths, and a lower one may exist. Moves between sites and conformers are taken to be faster than the step. One calculator jumped between all these structures, which is the likely cause of any warning on its trajectory's energy.", "known_errors": ["Against 15 barriers of small molecules on Ru, Rh, Ir and NiAl, derived from measurements (three are those of functionals that match molecular beams, one of them RPBE), the mean absolute error was 0.41 eV (46% of the mean size) in rev-vdW-DF2, 0.50 (55%) in r²SCAN+rVV10, 0.35 (39%) in optB88-vdW and 0.16 (18%) in RPBE. On average rev-vdW-DF2 put the 7 from the gas 0.56 eV (77%) too low, the 5 splittings on the surface 0.29 eV (31%) too low and the 3 recombinations 0.28 eV (22%) too high. In rev-vdW-DF2, 29 differences between them of over 0.2 eV (0.87 on average) were 58% off, and 86% had the right sign. So rev-vdW-DF2 missed our pass mark (0.2 eV and 25%, with differences under 50% off and 85% right in sign). RPBE met it. Trends between faces are barely tested. No measured case had a halogen, a precursor or a large ligand, or was on Mo or a silicide.", "In all 26 whole reactions that were checked against tabulated enthalpies (of metal halides, carbonyls and RuO₄), all four methods put the way from the gaseous precursor to the film too far uphill, by a mean 1.6 to 1.9 eV a molecule (47% to 57% of the mean size). Their spread doesn't show this error, and how it's shared among the steps is unknown.", "A random 162 steps were searched again on PET-MAD alone, about three times as hard and from another seed. In rev-vdW-DF2 its top was over 0.1 eV lower (about 14% of a typical barrier) in 24, and that much higher in 11. Only 10 of the lower ones were converged saddles that lead to the products, and those were at most 0.5 eV lower.", "As a test of the program alone, VASP made r²SCAN+rVV10 single points on the same structures for 1099 steps of smaller fragments without spin. Its barriers differed from our DFT code's by a mean 0.004 eV (0.6% of their mean size), and by at most 0.03."], "outcome": "The top is a saddle that was converged on DFT's forces, with a negative curvature along its mode. DFT relaxations from its two sides gave the structures before and after it. Those could stop at 0.05 eV/Å, so either may be a shelf and no true minimum.", "top_above_the_reactants_eV": {"rev-vdW-DF2": 0.88, "r²SCAN+rVV10": 0.85, "optB88-vdW": 0.99, "RPBE": 0.77, "range": "0.22 eV, 25% of their mean size (0.14 eV without RPBE)"}, "reaction_energy_eV": {"rev-vdW-DF2": -0.02, "r²SCAN+rVV10": -0.13, "optB88-vdW": 0.02, "RPBE": -0.12, "range": "0.15 eV, of values near zero (0.15 eV without RPBE)", "signs": "too near zero to tell"}, "rates": {"about": "By transition-state theory, at kT/h over the highest in free energy of the top and the two sides, with no tunnelling, diffusion or count of equivalent paths. Where two fragments meet, a constant is per site, and is to be multiplied by both coverages. The adsorbate's atoms vibrate harmonically on a rigid slab, with imaginary modes and those under 50 cm⁻¹ raised to that, which understates the entropy of what is loosely bound.", "°C": [200, 300, 400], "forward": {"rev-vdW-DF2_zero_point_change_to_the_top_eV": -0.14, "rev-vdW-DF2_prefactor_over_the_top_at_300_°C_per_s": "9.5e+12", "log10_rate_constant_per_s": {"rev-vdW-DF2": [5.0, 6.4, 7.5], "r²SCAN+rVV10": [5.4, 6.7, 7.7], "optB88-vdW": [3.9, 5.5, 6.7], "RPBE": [6.2, 7.4, 8.3], "range": [2.3, 1.9, 1.6], "range_without_RPBE": [1.5, 1.2, 1.0]}}, "backward": {"rev-vdW-DF2_zero_point_change_to_the_top_eV": -0.02, "rev-vdW-DF2_prefactor_over_the_top_at_300_°C_per_s": "9.0e+12", "log10_rate_constant_per_s": {"rev-vdW-DF2": [3.5, 5.2, 6.4], "r²SCAN+rVV10": [2.7, 4.5, 5.8], "optB88-vdW": [2.8, 4.6, 5.9], "RPBE": [3.6, 5.3, 6.5], "range": [0.9, 0.8, 0.7], "range_without_RPBE": [0.8, 0.7, 0.6]}}}, "in_rev-vdW-DF2": {"apart": {"Mo(N(CH3)2)2*": "Mo to 2 Mo and 3 Si; N to 1 Si", "Mo(CH3NCH2)(N(CH3)2)*": "Mo to 1 Mo and 4 Si; N to 1 Si", "H*": "H to 1 Mo and 1 Si"}, "along_the_path": {"before": {"eV_against_the_top_on_the_structures_mesh": -0.49, "parting_C7–H10_Å": 1.1, "bonded": "Mo to 1 Mo and 4 Si; N to 1 Si"}, "top": {"eV_against_the_top_on_the_structures_mesh": 0.0, "parting_C7–H10_Å": 1.57, "bonded": "Mo to 1 Mo and 4 Si; N to 1 Si"}, "after": {"eV_against_the_top_on_the_structures_mesh": -0.36, "parting_C7–H10_Å": 2.66, "bonded": "Mo to 1 Mo and 4 Si; N to 1 Si; H to 1 Si"}}, "at_the_top": {"bonds_to_the_slab_Å": {"Mo1–Si(s)": [2.52, 2.52, 2.62, 2.89], "Mo1–Mo(s)": [3.33], "N6–Si(s)": [1.89]}, "own_bonds_Å": {"Mo1–N6": 2.16, "C2–N6": 1.47, "Mo1–C7": 2.23, "N6–C7": 1.42, "Mo1–H10": 1.75, "Mo1–N15": 1.96, "C11–N15": 1.46, "N15–C16": 1.46}, "bader_charge_e": -0.17, "bader_charges_e": {"Mo1": 0.93, "C2": 0.3, "N6": -1.36, "C7": 0.2, "C11": 0.33, "N15": -1.04, "C16": 0.31}, "work_function_eV": {"clean": 5.07, "with_it": 3.61}, "d_band_centre_of_the_bonded_atoms_when_clean_eV": -0.28, "largest_move_of_a_slab_atom_Å": 0.22, "wavenumbers_cm-1": "872i 48 55 79 93 112 138 154 182 198 204 219 240 260 289 328 354 443 462 500 550 562 870 913 935 1012 1045 1064 1092 1099 1106 1119 1196 1216 1217 1376 1384 1401 1415 1418 1423 1425 1432 1434 1441 1787 2873 2879 2913 2920 2925 2960 2982 3017 3029 3045 3050", "structure_Å": "Mo1 0.00 0.00 1.21; C2 -2.95 -0.11 2.32; H3 -3.85 0.50 2.50; H4 -3.26 -1.06 1.86; H5 -2.43 -0.31 3.27; N6 -2.07 0.61 1.38; C7 -1.30 1.68 1.91; H8 -1.35 1.77 3.00; H9 -1.37 2.63 1.37; H10 0.25 1.68 1.62; C11 2.12 -0.02 3.45; H12 3.02 -0.65 3.31; H13 2.32 0.97 3.04; H14 1.93 0.05 4.54; N15 0.98 -0.64 2.78; C16 0.68 -1.94 3.38; H17 -0.21 -2.39 2.92; H18 0.49 -1.82 4.47; H19 1.53 -2.63 3.25; Mo(s) -0.16 1.59 -1.71; Si(s) 0.82 -0.76 -1.04; Si(s) -2.30 0.41 -0.48; Si(s) -1.16 -1.99 -0.04; Si(s) 1.72 1.43 0.05"}}, "run_times": ["a search for a fragment's poses with the learned potential PET-MAD (79 atoms): 819 s on 16 vCPUs (AMD EPYC).", "a search for a step's saddles with the learned potential PET-MAD (79 atoms): 966 s on 16 vCPUs (Intel Xeon).", "rev-vdW-DF2 search for a saddle and its ends in our DFT code, with the learned potential PET-MAD choosing the steps, 2 runs (79 atoms): 436 to 2,024 s each on 16 vCPUs (AMD EPYC).", "rev-vdW-DF2 relaxation of a slab in our DFT code (60 atoms): 35 s on 16 vCPUs (Intel Xeon).", "rev-vdW-DF2 single point on a slab in our DFT code, with a search for lower electronic states, 3 runs (60 to 79 atoms): 21 to 160 s each on 16 vCPUs (AMD EPYC, Intel Xeon).", "r²SCAN+rVV10 single point on a slab in our DFT code, with a search for lower electronic states, 2 runs (60 to 79 atoms): 89 to 94 s each on 16 vCPUs (AMD EPYC, Intel Xeon).", "optB88-vdW single point on a slab in our DFT code, with a search for lower electronic states, 2 runs (60 to 79 atoms): 38 to 76 s each on 16 vCPUs (Intel Xeon).", "RPBE single point on a slab in our DFT code, with a search for lower electronic states, 2 runs (60 to 79 atoms): 24 to 33 s each on 16 vCPUs (AMD EPYC, Intel Xeon).", "searches for saddles and their ends with a learned potential, and not DFT (79 atoms): 20 s on one shared H100.", "rev-vdW-DF2 force constants of an adsorbate by finite differences in our DFT code, 4 runs (79 atoms): 313 to 871 s each on 16 vCPUs (AMD EPYC, Intel Xeon)."]}